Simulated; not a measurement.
{"formula": "CaReF6", "space_group": "R-3", "property": "band gap", "method": {"name": "HSE06, without phonons or spin–orbit coupling", "program": "dft", "known_error": "In our one test on a magnet of a 4d or 5d metal HSE06's gap was about 2 eV wider than the measured one, and in 44 magnetic insulators of 3d metals it missed by 0.7 eV on average."}, "notes": ["Whether the gap is direct is judged in the zone of the magnetic cell, which is twice as large as the crystal's primitive cell and folds its bands.", "Excitations within a partly filled d shell can absorb light far below this gap.", "Spin–orbit coupling, which is left out, may change this gap.", "The remaining notes are on the crystal's structure and ground state.", "The magnetic orders were compared without spin–orbit coupling, which is strong on Re, and can change which is lowest.", "r²SCAN can choose the wrong magnetic order, or give one to a crystal that really has none."], "structure": {"cell": {"a": 5.561, "c": 14.76}, "sites": [["Ca", "3a", 0, 0, 0], ["Re", "3b", 0, 0, 0.5], ["F", "18f", 0.0258, 0.4083, 0.244]], "relaxed_in": "r²SCAN", "starting_structure": "a calculated one, made by putting other elements into a structure from the Materials Project or the Crystallography Open Database and relaxing it with the learned potential PET-OMat"}, "values": {"band_gap_eV": 4.25, "gap_type": "direct", "least_direct_gap_eV": 4.25, "band_gap_with_spin_orbit_eV": null}, "ground_state": {"method": "r²SCAN", "program": "dft", "energy_above_hull_meV_per_atom": 0, "band_gap_eV": 2.76, "band_gap_with_spin_orbit_eV": 2.37, "magnetic_order": "antiferromagnetic"}, "notes_on_the_results": {"notes": ["HSE06 with spin–orbit coupling isn't set up here for magnets. The change that the coupling makes in r²SCAN would leave a gap of 3.86 eV, but what it does to this partly filled shell there needn't hold in HSE06."]}, "run_times": {"this_property": ["HSE06 single point (16 atoms, 32 k-points, spin-polarised): 20 s on 16 vCPUs (Intel Xeon)."]}}